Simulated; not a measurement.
{"formula": "K2PbTeO6", "space_group": "R3", "property": "refractive index and optical absorption", "method": {"name": "r²SCAN by independent particles, moved to HSE06's gap, without excitons, local fields, phonons or spin–orbit coupling", "program": "dft", "known_error": "In our tests on 54 crystals with direct gaps over 1.2 eV, it missed the refractive index measured below the gap by 3% on average, while Abbe numbers were about a quarter too high, and absorption near the edge was often only half the measured."}, "notes": ["If p, d or f levels of Pb and Te form a band edge, spin–orbit coupling mixes them, which can brighten a weak or forbidden transition, though not one that parity forbids, and can shrink the spread between polarisations.", "The onsets share the error of HSE06's gap. In our tests on 150 semiconductors to which it gave 1 to 4 eV, HSE06 missed the measured gap by 0.3 eV on average, and was up to about 1 eV too narrow in ionic ones.", "The remaining notes are on the crystal's structure and ground state.", "The gap in r²SCAN is typically 20 to 30% too narrow, by our tests."], "values": {"refractive_index_at_long_wavelengths": 1.85, "electronic_permittivity": 3.41, "refractive_index_at_589_nm": 1.9, "refractive_index_at_589_nm_by_polarisation": {"across c": 1.94, "along c": 1.83}, "birefringence_at_long_wavelengths": 0.09, "birefringence_at_589_nm": 0.108, "abbe_number": 20, "onset_of_direct_absorption_at_1_per_μm_eV": 3.8, "onset_above_band_gap_eV": 0.69, "onset_of_direct_absorption_at_10_per_μm_eV": 4.11, "direct_absorption_at_589_nm_per_μm": 0, "efficiency_of_an_ideal_solar_cell_0.5_μm_thick_by_direct_absorption_percent": 1.1}, "structure": {"cell": {"a": 5.579, "c": 18.052}, "sites": [["K", "3a", 0, 0, 0], ["K", "3a", 0, 0, 0.282], ["Pb", "3a", 0, 0, 0.4775], ["Te", "3a", 0, 0, 0.8014], ["O", "9b", 0.0711, 0.3735, 0.5344], ["O", "9b", 0.0793, 0.7227, 0.4072]], "relaxed_in": "r²SCAN", "starting_structure": "a guess, made by putting other elements into another crystal's structure, and relaxing or resizing it with learned potentials"}, "ground_state": {"method": "r²SCAN", "program": "dft", "energy_above_hull_meV_per_atom": 0, "magnetic_order": "none"}, "notes_on_the_results": {"notes": ["Every transition is moved up by 0.95 eV, which makes the least direct gap 3.21 eV, as in HSE06. The band gap in HSE06 is 3.11 eV, and without phonons nothing is absorbed between the two.", "The transition across r²SCAN's least direct gap, at Γ, is weak: its Kane energy 2|p|²/m is 0.09 eV, as a mean over polarisations (0.13 across c and 0.00 along c). That is summed over the 2 transitions within about 0.03 eV of the lowest. The first transition at that point whose mean Kane energy is 1 eV or more lies 0.62 eV higher.", "Direct absorption that is under 1 per μm, but can still matter in a thick piece, begins at the least direct gap of 3.21 eV.", "Some polarisation reaches 1 per μm at 3.59 eV, and at 3.82 eV all of them do, a spread of 0.23 eV. By axis, it is first reached at 3.59 eV across c and 3.82 eV along c. In between, the strongest absorption falls back to 0.97 per μm, at 3.76 eV.", "Up to 10 eV, the mean ε₂, smoothed by 0.1 eV, has peaks of 3.0 at 5.0 eV, 2.7 at 6.9 eV, 1.7 at 8.2 eV and 3.5 at 9.5 eV.", "Sunlight (AM1.5G) offers 1.3 mA/cm² above the band gap of 3.11 eV, of which a film 500 nm thick on a mirror, with no reflection at its front, absorbs 0.4 by direct transitions. With only the radiative loss of a perfect absorber with that gap, a film's efficiency would be 1.1%."]}, "run_times": {"this_property": ["HSE06 single point with band energies (10 atoms, 4×4×4 k-mesh, bands at 1 k-point): 20 s on 16 vCPUs (Intel Xeon).", "r²SCAN single point with independent-particle optics (10 atoms, 100 k-points, 76 bands, k·p interpolation between the k-points): 49 s on 4 vCPUs (Intel Xeon).", "r²SCAN single point with independent-particle optics (10 atoms, 100 k-points, 1 k-point for the optics, 16 empty bands): 21 s on 4 vCPUs (Intel Xeon).", "Together these used 10 vCPU-minutes."]}}